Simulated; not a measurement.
{"property": "segregation of a dopant, solute or vacancy to a planar fault", "host": "Pt", "host_structure": "fcc", "fault": "coherent twin boundary on (1 1 1)", "guest": "La on a site of Pt", "series": ["Guests on sites of Pt at the coherent twin boundary on (1 1 1) in fcc Pt"], "definition": "A segregation energy is that of the cell with the guest at a site, less that with it at the reference, 9.1 Å from the fault's middle. A negative one means that the fault binds the guest.", "method": "r²SCAN, with plane waves and PAW, in a fixed periodic cell of 192 sites, in which the faults lie 18 Å apart and the guest 9.7 Å from its images. The learned potential PET-MAD, which knows no charge, relaxed 15 starts, with the guest or its neighbours pushed off each site. r²SCAN relaxed every atom, from each ideal site, keeping each start's symmetry. The plane waves faded out smoothly about a cutoff of 570 eV, with Gaussian smearing of 0.2 eV, and energies are taken to zero width. It was relaxed on 4×4×1 k-points, and its energy is on 7×7×2. The DFT code's search for lower electronic states ran on each final structure, on the coarser mesh, and included magnetic ones. PBEsol and RPBE repeated the main sites as single points on r²SCAN's structures, at 330 and 330 eV. The structures were scaled by 0.994 for PBEsol and 1.013 for RPBE, which brings the pure host to that functional's own volume. There is no spin–orbit coupling, and no vibration or temperature. Neighbours are listed out to 3.40 Å, or to 1.22 times the nearest one's distance if that is more.", "known_errors": "No segregation energy has been checked directly. The changes that they imply in an intrinsic fault's energy missed their check against four measured alloys of Cu and Ag, with 5 to 10% of solute: all fell, as measured, but the median error was 75% (8 mJ/m²), and the three of Cu fell too far. Wider or longer cells, or denser k-meshes, moved the energies of ten substitutional solutes in nonmagnetic elemental metals by 0.005 eV (5%) on average, and at most by 0.02. Larger cells weren't tried in compounds. A search with three times the starts and no symmetry changed one of 13 cases drawn at random, none of them an interstitial, by over 0.01 eV. That was Ni in TiN, by 0.06, which can leave its site in several directions. A metal's expansion is an estimate, corrected by the finer mesh's stress and a guessed stiffness, and can differ by 0.05 Å from its relaxed structure's.", "segregation_energy_on_the_site_nearest_the_fault's_middle_eV": {"r2SCAN": -0.224, "PBEsol": -0.186, "RPBE": -0.184}, "agreement": "The methods agree on the sign. They span 0.04, or 20% of their mean size.", "lowest_site_near_the_fault": {"height_ang": -2.3, "segregation_energy_eV": {"r2SCAN": -0.296, "PBEsol": -0.255, "RPBE": -0.252}}, "sites": [{"height_ang": 0.0, "segregation_energy_eV": {"r2SCAN": -0.224, "PBEsol": -0.186, "RPBE": -0.184}, "r2SCAN": {"without_the_guest": {"stacking": "hexagonal", "neighbours_ang": "6 Pt at 2.787, 6 Pt at 2.808", "bader_charge_e": -0.01}, "neighbours_ang": "6 Pt at 2.867, 6 Pt at 2.895", "move_off_the_site_ang": 0.0, "bader_charge_e": 1.49, "segregation_on_the_coarser_mesh_eV": -0.242}}, {"height_ang": -2.3, "segregation_energy_eV": {"r2SCAN": -0.296, "PBEsol": -0.255, "RPBE": -0.252}, "r2SCAN": {"without_the_guest": {"stacking": "cubic", "neighbours_ang": "9 Pt at 2.786, 3 Pt at 2.808", "bader_charge_e": 0.0}, "neighbours_ang": "6 Pt at 2.850, 3 Pt at 2.880, 3 Pt at 2.935", "move_off_the_site_ang": 0.12, "bader_charge_e": 1.49, "segregation_on_the_coarser_mesh_eV": -0.296}}, {"height_ang": -4.57, "segregation_energy_eV": {"r2SCAN": -0.036}, "r2SCAN": {"without_the_guest": {"stacking": "cubic", "neighbours_ang": "12 Pt at 2.786", "bader_charge_e": 0.0}, "neighbours_ang": "6 Pt at 2.847, 3 Pt at 2.874, 3 Pt at 2.884", "move_off_the_site_ang": 0.01, "bader_charge_e": 1.48, "segregation_on_the_coarser_mesh_eV": -0.049}}, {"height_ang": -6.85, "segregation_energy_eV": {"r2SCAN": 0.01}, "r2SCAN": {"without_the_guest": {"stacking": "cubic", "neighbours_ang": "12 Pt at 2.787", "bader_charge_e": 0.0}, "neighbours_ang": "6 Pt at 2.847, 6 Pt at 2.881", "move_off_the_site_ang": 0.01, "bader_charge_e": 1.48, "segregation_on_the_coarser_mesh_eV": 0.002}}, {"height_ang": -9.12, "role": "the reference", "stands_at_eV": 0.0, "r2SCAN": {"without_the_guest": {"stacking": "cubic", "neighbours_ang": "12 Pt at 2.787", "bader_charge_e": 0.0}, "neighbours_ang": "6 Pt at 2.847, 6 Pt at 2.882", "move_off_the_site_ang": 0.0, "bader_charge_e": 1.48}}], "change_in_the_fault's_energy_for_each_percent_of_those_sites_mJ_per_m2": {"about": "It's an estimate for dilute guests spread at random, with no segregation. One part sums the energies on the 5 atomic planes of Pt nearest the fault, and is uncertain by about 1.2, from the reference alone. The other is from the fault's own stress, as each per cent changes the lattice by +0.286%, taken as alike along all axes.", "r2SCAN": -15.5, "its_parts": {"from_the_sites": -21.2, "from_the_lattice": 5.7}}, "relaxation_volume_at_the_reference_from_the_cell's_pressure_r2SCAN_ang3": 13.2, "clean_fault_r2SCAN": {"energy_mJ_per_m2": 163, "expansion_along_the_normal_ang": 0.04, "volume_for_each_site_ang3": 15.34}, "perfect_crystal_r2SCAN": {"space_group": "Fm-3m (225)", "unstrained_cell_to_which_the_indices_refer": {"a_ang": 3.942, "b_ang": 3.942, "c_ang": 3.942, "alpha": 90.0, "beta": 90.0, "gamma": 90.0}, "bulk_modulus_at_fixed_shape_and_sites_GPa": 271}, "structures_r2SCAN": {"about": "The atoms are those nearest the guest, in Å from it, with z along the fault's normal.", "cell_ang": [[8.361, -4.827, 0.0], [0.0, 9.655, 0.0], [0.0, 0.0, 36.49]], "at_a_height_of_0.0_ang": ["La 0.000 0.000 0.000", "Pt 1.472 2.461 0.000", "Pt 2.867 0.044 0.000", "Pt -1.395 -2.505 0.000", "Pt 1.395 -2.505 0.000", "Pt -2.867 0.044 0.000", "Pt -1.472 2.461 0.000", "Pt -1.425 0.823 -2.382", "Pt -1.425 0.823 2.382", "Pt 0.000 -1.646 -2.382", "Pt 0.000 -1.646 2.382", "Pt 1.425 0.823 -2.382", "Pt 1.425 0.823 2.382", "Pt -2.761 -1.594 -2.306", "Pt -2.761 -1.594 2.306", "Pt 2.761 -1.594 -2.306", "Pt 2.761 -1.594 2.306", "Pt 0.000 3.188 -2.306", "Pt 0.000 3.188 2.306", "Pt -4.138 -2.389 0.000", "Pt 0.000 4.779 0.000", "Pt 4.138 -2.389 0.000", "Pt -2.810 3.223 -2.327", "Pt -2.810 3.223 2.327", "Pt 1.387 -4.045 -2.327", "Pt 1.387 -4.045 2.327", "Pt -1.393 -0.804 -4.622", "Pt -1.393 -0.804 4.622", "Pt 0.000 1.608 -4.622", "Pt 0.000 1.608 4.622"], "at_the_reference": ["La 0.000 0.000 0.000", "Pt 1.424 2.466 0.000", "Pt 2.847 0.000 0.000", "Pt -1.424 -2.466 0.000", "Pt 1.424 -2.466 0.000", "Pt -2.847 0.000 0.000", "Pt -1.424 2.466 0.000", "Pt 1.431 0.826 -2.361", "Pt -1.431 -0.826 2.361", "Pt 1.431 -0.826 2.361", "Pt 0.000 -1.652 -2.361", "Pt 0.000 1.652 2.361", "Pt -1.431 0.826 -2.361", "Pt 2.773 1.601 2.292", "Pt -2.773 -1.601 -2.292", "Pt 0.000 -3.202 2.292", "Pt 2.773 -1.601 -2.292", "Pt -2.773 1.601 2.292", "Pt 0.000 3.202 -2.292", "Pt 0.000 -4.827 0.000", "Pt 4.181 -2.414 0.000", "Pt 2.805 -3.225 2.301", "Pt 1.390 -4.041 -2.301", "Pt -1.390 4.041 2.301", "Pt -2.805 3.225 -2.301", "Pt 1.393 0.804 4.601", "Pt -1.393 -0.804 -4.601", "Pt 0.000 -1.608 4.601", "Pt 1.393 -0.804 -4.601", "Pt -1.393 0.804 4.601"]}, "run_times": ["r²SCAN relaxation of the perfect crystal, in the DFT code (1 atoms): 16 s on 8 vCPUs (AMD EPYC).", "r²SCAN relaxation of a fault, with single points of it and of the perfect crystal, in the DFT code, in which at least one calculation stopped for want of memory (16 atoms): 1,510 s on 16 vCPUs (Intel Xeon).", "a search of a guest's sites and forms on the learned potential PET-MAD (192 atoms): 58 s on 16 vCPUs (Intel Xeon).", "r²SCAN runs of the wide cell without a guest, in the DFT code (192 atoms): 158 s on 16 vCPUs (Intel Xeon 6975P-C).", "r²SCAN runs of the wide cell without a guest, in the DFT code (192 atoms): 38 s on one H100.", "r²SCAN relaxation and single point of a guest at one site, in the DFT code, 4 runs (192 atoms): 2,051 to 2,719 s each on 32 vCPUs (AMD EPYC, Intel Xeon).", "r²SCAN relaxation and single point of a guest at one site, in the DFT code (192 atoms): 104 s on one H100.", "PBEsol search for the perfect crystal's volume, in the DFT code (1 atoms): 5 s on 8 vCPUs (AMD EPYC).", "PBEsol single points on r²SCAN's structures, in the DFT code, 3 runs (192 atoms): 651 to 1,753 s each on 16 vCPUs (Intel Xeon, Intel Xeon 6975P-C).", "RPBE search for the perfect crystal's volume, in the DFT code (1 atoms): 5 s on 8 vCPUs (AMD EPYC).", "RPBE single points on r²SCAN's structures, in the DFT code, 3 runs (192 atoms): 718 to 1,230 s each on 16 vCPUs (AMD EPYC 9755, Intel Xeon 6975P-C, Intel Xeon Platinum 8488C)."]}